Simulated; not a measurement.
{"formula": "BaAu4Ge3", "space_group": "P4/mmm", "property": "Mössbauer parameters", "of": {"nucleus": "197Au"}, "method": {"name": "r²SCAN", "program": "dft", "known_error": "Those of linear gold(I) were 11 to 38% too small, and those of square-planar gold(III) up to 1.9 mm/s off, most of all where the measured one is near zero."}, "notes": ["Spin–orbit coupling is left out, which can move the gradients at and beside Au. In our tests it moved some heavy elements' by next to nothing, and Bi's in Bi₂Se₃ by over half."], "structure": {"cell": {"a": 4.608, "c": 8.154}, "sites": [["Ba", "1a", 0, 0, 0], ["Au", "4i", 0, 0.5, 0.3196], ["Ge", "1b", 0, 0, 0.5], ["Ge", "2h", 0.5, 0.5, 0.1652]], "relaxed_in": "r²SCAN", "starting_structure": "a calculated one from the Alexandria database"}, "values": {"sites": {"Au": {"isomer_shift_mm_per_s": null, "quadrupole_splitting_mm_per_s": 1.0, "Vzz_1e21_V_per_m2": 9.41, "asymmetry": 0.15, "Vzz_axis": "at right angles to c"}}}, "ground_state": {"method": "r²SCAN", "program": "dft", "energy_above_hull_meV_per_atom": 89, "magnetic_order": "none"}, "notes_on_the_results": {"notes": ["The parameters are for atoms at rest. Velocities are for the γ ray of 77.3 keV. The splitting has the sign of eQVzz, for the ground level's tabulated quadrupole moment Q of +547 mb (Stone, IAEA, INDC(NDS)-0833, 2021).", "At Au the isomer shift comes out as +2.42 mm/s.", "By Löwdin's projections in the DFT code, Au's d orbitals hold 9.64 electrons, and dxy + dx²−y² − (dxz + dyz)/2 − dz² is +0.01, with z along the axis of Vzz. These counts move charge from anions to cations, so they compare only between sites with like neighbours, and to about 0.03 electron. A positive imbalance makes Vzz more positive, but uneven p orbitals, which aren't counted, often outweigh it.", "The isomer shift is against a source in Pt, from the density at the nucleus by a straight line that is fitted to the measured shifts of 12 sites. It misses those by nearly a fifth of their range, so the shift isn't given as a value."]}, "run_times": {"this_property": ["r²SCAN single point with electric field gradients (8 atoms, 2,250 k-points): 37 s on 4 vCPUs (Intel Xeon).", "r²SCAN single point with electric field gradients on a coarser k-mesh as a check (8 atoms, 1,152 k-points): 25 s on 4 vCPUs (Intel Xeon).", "r²SCAN single point (8 atoms, 486 k-points): 21 s on 4 vCPUs (AMD EPYC).", "Together these used 5.5 vCPU-minutes."]}}